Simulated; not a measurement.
{"formula": "MgHgS2", "space_group": "P3m1", "property": "point defect", "of": {"defect": "Li on Hg's site"}, "method": {"name": "HSE06 supercell at one k-point, with the atoms held where r²SCAN left them after a search in PBEsol, and corrected for its size", "program": "VASP 6.6.1, with our DFT code for the band gap and the permittivities, and pydefect 0.10.1 for the correction"}, "notes": ["Charges from +1 to −1 were calculated, in a supercell of 48 atoms whose images lie 10.6 Å apart. There, at one mean-value k-point, away from Γ, VASP relaxed ten defect structures with PBEsol, and then, with r²SCAN, the best at each charge that the defect held. A relaxation stops, often at its first step in the second functional, once it is predicted to gain under 4 meV more in the first or 8 meV in the second, and that gain is counted. One that runs out of steps may have up to 50 meV left. The size correction (after Kumagai and Oba) uses a static permittivity of 10.0 to 12.1 by axis.", "This Li has no valence electron left to give once the defect's charge is −1, so at +1 the further holes are on the host's atoms. Only the nearest neighbours are listed, so longer bonds may be left out."], "caution": "The crystal's structure or ground state is in some doubt; see the notes after the results.", "structure": {"cell": {"a": 4.108, "c": 6.66}, "sites": [["Mg", "1a", 0, 0, 0], ["Hg", "1b", "1/3", "2/3", 0.4892], ["S", "1a", 0, 0, 0.6309], ["S", "1b", "1/3", "2/3", 0.105]], "relaxed_in": "r²SCAN", "starting_structure": "a calculated one from the Open Quantum Materials Database"}, "values": {"host_band_gap_eV": 1.73, "stable_charges": [1, -1], "transition_levels": [{"charges": "+1/-1", "above_valence_band_eV": 0.53, "below_conduction_band_eV": 1.2}]}, "ground_state": {"method": "r²SCAN", "program": "our DFT code", "energy_above_hull_meV_per_atom": 40, "magnetic_order": "none"}, "notes_on_the_results": {"notes": ["VASP then ran HSE06 on two of the defect's structures and on the perfect cell, with the atoms held. Those are the states that were stable in r²SCAN or might become so, and the hybrid hasn't tested any other charge. The valence-band top is the perfect cell's highest level, moved by r²SCAN's step from its k-point to the true top, and the gap of 1.7 eV is HSE06's by our DFT code. These values leave out spin–orbit coupling, which narrows the ground state's gap by 0.03 eV.", "As the Fermi level rises through the gap, the defect's charge goes from +1 to −1. (+1/−1) lies 0.53 eV above the valence-band top and 1.20 eV below the conduction-band bottom. It takes more than one electron at once (negative U), and there the charge 0 lies 0.44 eV higher by a hydrogen-like estimate.", "Counting from the valence-band top, the study from r²SCAN's energies, in the same gap, has (+1/−1) at 0.41 eV.", "At a charge of −1, it has 4 S at 2.44 Å, where Hg had 4 S at 2.55 Å. At a charge of +1, it has 4 S at 2.33 to 2.43 Å, where Hg had 4 S at 2.55 Å, and lies 0.4 Å off the site, and 2 S atoms have moved 1.0 Å off their sites, and two S have formed a bond of 2.11 Å.", "The remaining notes are on the crystal's structure and ground state.", "Another structure of this formula, one from Alexandria in space group Pna2_1, lies 5 meV per atom below the crystal.", "Without spin–orbit coupling, a narrow gap in r²SCAN of a compound of Sb, Te, Hg or Tl can be too wide as well as too narrow."], "on_the_method": {"known_error": "Only two deep acceptors' levels were checked, which were 0.06 and 0.13 eV deeper than measured."}}, "run_times": {"this_property": ["Our DFT code, r²SCAN single point (4 atoms, 144 k-points): 5 s on 4 vCPUs (Intel Xeon).", "Our DFT code, HSE06 single point (4 atoms, 196 k-points): 22 s on 16 vCPUs (Intel Xeon).", "Our DFT code, r²SCAN single point with band energies (4 atoms, 240 k-points, bands at 4 k-points): 5 s on 4 vCPUs (Intel Xeon).", "Our DFT code, r²SCAN DFPT Γ-point phonons, permittivity and Born charges with their ground state (4 atoms, 288 k-points, 1,125-point k-mesh for the density and further k-points of its own for the field's response): 25 s on 16 vCPUs (AMD EPYC).", "pydefect, finite-size charge corrections, 14 runs: 2 to 3 s each on 4 vCPUs, summing to 30 s.", "Its runs, timed or not, include those on the perfect crystal, and the semilocal search for the defect's structures."]}}